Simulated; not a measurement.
{"formula": "Ca2NiIrO6", "space_group": "C2/m", "property": "altermagnetism and spin splitting", "method": {"name": "r²SCAN+U (U = 2.4 eV on Ni)", "program": "dft", "known_error": "Its classing of a given order agreed with a second analysis for all 137 antiferromagnets in our tests, so it is as sure as the calculated order and structure."}, "notes": ["These values belong to the calculated collinear order, which may well not be the real one, and another order would have others.", "In the calculated order, spins are opposed in half of the Ir–Ni pairs at 3.83 Å and in half at 3.86 Å. The real crystal's pattern can be another.", "The values leave out spin–orbit coupling.", "The remaining notes are on the crystal's structure and ground state.", "With spin–orbit coupling a gap in r²SCAN+U is usually too narrow, so it needn't be nearer the real one than the gap without.", "The magnetic orders were compared without spin–orbit coupling, which is strong on Ir, and can change which is lowest.", "r²SCAN+U can choose the wrong magnetic order, or give one to a crystal that really has none."], "caution": "The crystal's structure or ground state is in some doubt; see the notes after the results.", "structure": {"cell": {"a": 9.39, "b": 5.426, "c": 5.494, "beta": 125.26}, "sites": [["Ca", "4i", 0.2498, 0, 0.7338], ["Ni", "2a", 0, 0, 0], ["Ir", "2d", 0, 0.5, 0.5], ["O", "4i", 0.2593, 0, 0.1606], ["O", "8j", 0.0548, 0.254, 0.3132]], "relaxed_in": "r²SCAN+U (U = 2.4 eV on Ni)", "starting_structure": "a calculated one from the Alexandria database"}, "values": {"is_altermagnet": false, "largest_spin_moment_within_a_sphere_μB": 1.67}, "ground_state": {"method": "r²SCAN+U", "program": "dft", "energy_above_hull_meV_per_atom": 26, "magnetic_order": "antiferromagnetic"}, "notes_on_the_results": {"notes": ["It isn't an altermagnet, since a translation takes one spin's atoms to the other's, which makes the two spins' bands the same at every k-point. None of the orders that were searched is one.", "The remaining notes are on the crystal's structure and ground state.", "The crystal lies 26 meV per atom above another structure of this formula, one from the Materials Project in space group P2_1/c.", "In its magnetic order, a distortion shifts atoms by up to 0.03 Å, which is averaged out in the structure that is given.", "The crystal has moments on Ir, which has no U, and in our tests on such compounds the gap in r²SCAN+U was typically a third of HSE06's."]}}